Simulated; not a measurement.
{"formula": "SrAlON", "space_group": "Pca2_1", "property": "piezoelectric response", "method": {"name": "r²SCAN, from the Berry phases and stresses of strained cells, the Born charges and the vibrations at Γ, at 0 K", "program": "dft", "known_error": "In our tests of r²SCAN on three crystals like wurtzite, d₃₃ was 2 to 20% from the measured one, and a soft crystal's coefficients, or those whose electrons' and atoms' parts largely cancel, can be much further off."}, "notes": ["The coefficients are the independent ones of one domain, in Voigt's notation, with x along a and y in the plane of a and b. e is for a held strain, and d for a free crystal. Both change sign in the inverted crystal.", "The remaining notes are on the crystal's structure and ground state.", "The gap in r²SCAN is typically 20 to 30% too narrow, by our tests."], "structure": {"cell": {"a": 5.831, "b": 7.338, "c": 5.32}, "sites": [["Sr", "4a", 0.0543, 0.1718, 0], ["Al", "4a", 0.086, 0.593, 0.0047], ["O", "4a", 0.0012, 0.1638, 0.4882], ["N", "4a", 0.1367, 0.5443, 0.3428]], "relaxed_in": "r²SCAN", "starting_structure": "a calculated one from the Open Quantum Materials Database"}, "values": {"largest_longitudinal_e_C_per_m2": 0.76, "largest_longitudinal_d_pC_per_N": 4.9, "largest_shear_d_pC_per_N": 8.6, "size_of_hydrostatic_d_pC_per_N": 2.5, "largest_longitudinal_g_mV_m_per_N": 37.5, "largest_thickness_coupling_k2_percent": 1.8, "largest_shear_thickness_coupling_k2_percent": 4.3, "largest_clamped_film_e31f_C_per_m2": 0.8, "largest_harvesting_figure_GPa": 5.1, "e_C_per_m2": {"e15": -0.32, "e24": -0.41, "e31": -0.55, "e32": -0.63, "e33": 0.76}, "d_pC_per_N": {"d15": -5.2, "d24": -7.9, "d31": -3.5, "d32": -3.9, "d33": 4.9}, "elastic_constants_GPa": {"C11": 185, "C12": 78.2, "C13": 82.7, "C22": 168, "C23": 59.9, "C33": 262, "C44": 51.7, "C55": 62.2, "C66": 38.3}}, "ground_state": {"method": "r²SCAN", "program": "dft", "energy_above_hull_meV_per_atom": 89, "magnetic_order": "none"}, "notes_on_the_results": {"notes": ["The longitudinal e is largest in size along c, at +0.76 C/m². Of that, −0.22 comes from the electrons with the atoms held, and +0.98 from the atoms' shifts.", "A plate's most nearly longitudinal thickness vibration has a coupling k² of up to 1.8%, with the plate's normal along c. Along it, the static permittivity with the cell held is 13.9, and the stiffness against stretching is 262 GPa. A shear thickness vibration's k² is up to 4.3%, with the normal along (x, y, z) = (0.00, 0.57, 0.82). Its motion is along (x, y, z) = (0.00, 0.93, −0.37), with an e of 0.59 C/m² in size and a stiffness at zero field of 67.6 GPa. The static permittivity along that normal is 13.0.", "In a film that its substrate holds in the plane, the transverse coefficient e₃₁,f, which is the charge on its faces for a stretch in the plane, is up to 0.80 C/m² in size, with the film's normal along c. With that normal, e₃₁,f is −0.80 C/m² for a stretch along (x, y, z) = (0.00, 1.00, 0.00), against −0.79 for one across that. Of the −0.80, +0.11 comes from the electrons with the atoms held, and −0.91 from the atoms' shifts, to which the vibration at 138 cm⁻¹ (55% Sr, 20% Al and 17% N, by kinetic energy) gives −1.02. The harvesting figure e₃₁,f²/ε is up to 5.1 GPa, with the normal along c, where the film's relative permittivity is 14.1.", "In size, the largest longitudinal d is 4.9 pC/N, along c. The largest voltage coefficient g of a plate with electrodes on its faces, which is d over the free crystal's permittivity, both along its normal, is 37.5 mV m/N, along c. The largest shear coefficient of any cut is 8.6 pC/N in size, with the field along (x, y, z) = (0.00, 0.50, 0.86), and the shear in a plane that contains the field. The hydrostatic coefficient, which is the polarisation that an equal pressure on all sides gives, is 2.5 pC/N in size. For a field along the polar axis, in whichever sense gives the larger result, the least of the three principal strain coefficients is −3.9 pC/N."]}, "run_times": {"this_property": ["r²SCAN DFPT Γ-point phonons, permittivity and Born charges with their ground state (16 atoms, 72 k-points, further k-points of its own for the field's response): 52 s on 16 vCPUs (Intel Xeon).", "r²SCAN single point with Berry-phase polarisation, 7 runs (16 atoms, 100 k-points): 21 to 36 s each on 4 vCPUs (Intel Xeon), summing to 3.5 min.", "Together these used 28 vCPU-minutes."]}}